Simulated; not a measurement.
{"formula": "Rb4IO5", "space_group": "I4", "property": "relaxed structure and formation energy", "method": {"name": "r²SCAN", "program": "dft", "known_error": "On oxides and halides in our tests, it missed measured formation enthalpies by 0.07 eV per atom and volumes by 1% on average. Its competing phases and elements may have used any of our builds. Put on one zero, their energies agreed within 0.13 meV per atom in nine of ten, but about one magnetic run in fifty ended in another state."}, "notes": ["A learned potential took the relaxation's first steps, and DFT finished it. No distortion of lower symmetry was looked for, except any that an order of spins or orbitals brings, so the crystal may be unstable against one.", "The values with spin–orbit coupling rest on a further run, with no atom moved and the spins started along c. All the others leave it out.", "The hull is built from a list of measured and predicted phases of these elements, in the same method. Most of those were relaxed by a learned potential and then loosely by DFT, which in a few left the potential's cell as it was.", "A label such as O1 counts that element's sites, in the structure's order.", "The formation energy is relative to bcc Rb, solid I₂ and O₂ molecules.", "Our list of phases has no other structure of this formula, so none was compared.", "Its gap is called direct or indirect in the zone of the magnetic cell, which is twice as large as the crystal's primitive cell and folds its bands.", "r²SCAN can choose the wrong magnetic order, or give one to a crystal that really has none."], "caution": "Some of these results are doubtful; see the notes after them.", "structure": {"cell": {"a": 8.378, "c": 5.81}, "sites": [["Rb", "8c", 0.089, 0.2976, 0], ["I", "2a", 0, 0, 0.4857], ["O", "2a", 0, 0, 0.1692], ["O", "8c", 0.0744, 0.2212, 0.5059]], "relaxed_in": "r²SCAN", "before_relaxation": {"source": "a calculated one from the Alexandria database", "space_group": "I4", "cell": {"a": 8.642, "c": 5.863}, "sites": [["Rb", "8c", 0.1026, 0.2938, 0], ["I", "2a", 0, 0, 0.4798], ["O", "2a", 0, 0, 0.1618], ["O", "8c", 0.0691, 0.2189, 0.5055]]}}, "values": {"formation_energy_eV_per_atom": -1.229, "energy_above_hull_meV_per_atom": 63, "cohesive_energy_eV_per_atom": 3.07, "band_gap_eV": 0.93, "gap_is_direct": false, "least_direct_gap_eV": 1.06, "density_g_per_cm3": 4.47, "volume_Å3_per_atom": 20.39, "magnetic_order": "antiferromagnetic", "kind_of_order_is_decided_in_this_method": false, "net_moment_μB_per_formula_unit": 0.0, "formation_energy_with_spin_orbit_eV_per_atom": -1.221, "band_gap_with_spin_orbit_eV": 0.92, "dimensions_of_bonding": 3, "is_polar": true, "nearest_neighbours_Å": {"I–O": 1.84, "Rb–O": 2.78}, "neighbours": {"Rb": "6 O at 2.78 to 3.26 Å", "I": "5 O (1 at 1.84 and 4 at 1.96 Å) [IO₅ square pyramid]", "O1": "1 I at 1.84 Å and 4 Rb at 2.78 Å", "O2": "1 I at 1.96 Å and 5 Rb at 2.81 to 3.26 Å"}, "shortest_distances_of_other_pairs_Å": {"Rb–Rb": 3.68}, "lowest_mixture_of_other_formulas": [{"formula": "Rb5IO6", "space_group": "C2/m", "share_of_atoms": 0.75, "formation_energy_eV_per_atom": -1.295, "structure_is_by_analogy": true}, {"formula": "Rb3IO5", "space_group": "Cmcm", "share_of_atoms": 0.225, "formation_energy_eV_per_atom": -1.237, "structure_is_from": "the Materials Project"}, {"formula": "RbI", "space_group": "Fm-3m", "share_of_atoms": 0.025, "formation_energy_eV_per_atom": -1.728, "structure_is_from": "the Materials Project"}], "energy_above_that_mixture_meV_per_atom": 63}, "notes_on_the_results": {"notes": ["The relaxed crystal is itself among the listed phases, one from Alexandria.", "The magnetic order is undecided, since the lowest states are too close to rank with confidence.", "The gap depends on the order: in r²SCAN and on the same k-points, another state, with a net moment of 1.0 μB per formula unit, has a gap that is 0.29 eV narrower.", "Where a spin is spread over several atoms, as here, the gap in r²SCAN was typically about half of HSE06's in our tests."]}, "run_times": {"relaxation_and_ground_state": ["The learned potential PET-MAD, first guess at the structure, which DFT may not use (10 atoms): 11 s on 4 vCPUs (Intel Xeon).", "r²SCAN single point, 10 runs: from 10 s (10 atoms, 45 k-points, spin-polarised) to 18 s (10 atoms, 192 k-points, spin-polarised, light settings) on 4 vCPUs, summing to 2.1 min.", "r²SCAN single point, 10 runs (spin-polarised): from 6 s (10 atoms, 81 k-points, light settings) to 46 s (40 atoms, 48 k-points, light settings) on 16 vCPUs, summing to 3.2 min.", "r²SCAN relaxation (10 atoms, 96 k-points, spin-polarised, 6 steps): 10 s on 16 vCPUs (Intel Xeon).", "r²SCAN single point with band energies, 3 runs (20 atoms, spin-polarised): from 17 s (36 k-points, bands at 12 k-points) to 37 s (128 k-points, bands at 122 k-points) on 16 vCPUs, summing to 78 s.", "r²SCAN+SOC single point with band energies (20 atoms, 36 k-points, bands at 12 k-points): 39 s on 16 vCPUs (Intel Xeon).", "Together these used 94 vCPU-minutes."]}}